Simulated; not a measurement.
{"formula": "SrBi2Ta2O9", "space_group": "Cmc2_1", "property": "pair of antisites", "of": {"defect": "Bi and Sr on each other's sites", "charge": 0}, "method": {"name": "r²SCAN supercell, relaxed in a fixed cell", "program": "dft", "known_error": "It wasn't checked against measurement; in seven tests a larger cell changed it by up to 0.34 eV, and may change it by more where the two atoms aren't neighbours or leave their sites."}, "notes": ["Two nearby atoms of unlike elements, from among Bi, Sr and Ta, were exchanged in a supercell of 112 atoms that repeats every 11.1 Å, and all atoms were relaxed in the fixed cell.", "Only the neutral defect was calculated, though in a crystal with a gap a charged one may cost less.", "The values leave out spin–orbit coupling."], "structure": {"cell": {"a": 25.135, "b": 5.552, "c": 5.558}, "sites": [["Sr", "4a", 0, 0.2479, 0], ["Bi", "8b", 0.1999, 0.2819, 0.0868], ["Ta", "8b", 0.0833, 0.2521, 0.497], ["O", "4a", 0, 0.2068, 0.4828], ["O", "8b", 0.0675, 0.491, 0.7453], ["O", "8b", 0.0836, 0.0133, 0.2252], ["O", "8b", 0.1567, 0.3169, 0.4772], ["O", "8b", 0.2502, 0.0203, 0.2955]], "relaxed_in": "r²SCAN", "starting_structure": "a measured one from the Crystallography Open Database"}, "values": {"energy_to_exchange_two_nearby_atoms_eV": 0.82}, "ground_state": {"method": "r²SCAN", "program": "dft", "energy_above_hull_meV_per_atom": 0, "magnetic_order": "none"}, "notes_on_the_results": {"notes": ["The cheapest pair is Bi–Sr (5.05 Å), whose exchange takes 0.82 eV.", "The mean distance to the atoms that were nearest to each site goes from 2.24 to 2.56 Å with Sr on Bi's site and from 2.65 to 2.54 Å with Bi on Sr's site. The distances that shorten by 0.4 Å or more, to under 3.6 Å, are 1 Bi–O from 2.69 to 2.22 Å and 1 O–Sr from 3.37 to 2.92 Å.", "The crystal's gap in r²SCAN is 2.95 eV, and the swap leaves no level deep in it, and no free electrons or holes.", "A learned potential (PET-OMat) gave DFT its first guess, and found no other low minimum by pushing the atoms around this pair, leaving aside any in which it goes back. Further pairs were relaxed only with that potential, which puts Bi–Ta (3.72 Å), Bi–Ta (3.94 Å), Bi–Ta (4.20 Å) and 3 more higher, though it can misrank them.", "The remaining notes are on the crystal's structure and ground state.", "Without spin–orbit coupling, a wide gap in r²SCAN of an oxide of Bi is typically within about 10% of the measured edge of absorption."]}, "run_times": {"this_property": ["The learned potential PET-OMat, relaxations of a supercell with an antisite pair (112 atoms, 7 defect positions): 2.1 min on 16 vCPUs (AMD EPYC).", "r²SCAN relaxation in a fixed cell, 2 runs (112 atoms, 4 k-points): 2.5 min (6 steps) and 6.0 min (8 steps) on 16 vCPUs (AMD EPYC).", "r²SCAN single point, 3 runs (112 atoms): from 90 s (16 k-points) to 2.8 min (4 k-points, spin-polarised) on 16 vCPUs, summing to 6.8 min.", "r²SCAN single point, 2 runs (28 atoms): 31 s (16 k-points) and 69 s (64 k-points) on 4 vCPUs (Intel Xeon).", "Together these used 4.7 vCPU-hours.", "Its runs, timed or not, include those on the perfect crystal."]}}